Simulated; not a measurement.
{"formula": "Ni2MnSn", "space_group": "Fm-3m", "property": "phonon spectrum", "method": {"name": "harmonic phonons by finite displacements in r²SCAN", "program": "The DFT code for the forces and phonopy 4.13 for the interpolation, with our own scripts for the force constants and sums", "known_error": "In our tests on crystals that r²SCAN makes magnetic metals, the highest optical frequency at Γ, without any longitudinal shift, was typically 4% from the measured one and at worst 19% (12 crystals), but it gave a stable ferromagnet (hcp Co) a large imaginary mode in two programs."}, "notes": ["The force constants are from frozen waves at 6 distinct wavevectors, on a superlattice that is at least 12 Å across.", "The electrons are smeared by 0.15 eV, which weakens any anomaly that comes from the Fermi surface.", "The sums over the modes are given whether or not the crystal survives to each temperature, and leave out anharmonicity, thermal expansion, the electrons' part and the spins' part.", "The k-points can move a metal's low modes far: in our tests a denser mesh raised one by half in one metal, and made a large imaginary one real in another.", "An instability that the Fermi surface causes between the calculated wavevectors could be missed, as could a weak one to a uniform strain.", "The Debye temperature is that of a Debye spectrum with the same mean frequency, and can lie far from the usual one, which rests on the sound waves.", "The dispersion's lines are in the reciprocal axes of the conventional cell, and run from Γ up to the wave that doubles the primitive cell. A point with * is interpolated, which is least sure for the lowest branches, and can make a real mode imaginary.", "The values leave out spin–orbit coupling.", "The remaining notes are on the crystal's structure and ground state.", "r²SCAN can give a metal moments that are too large, or that the real one lacks, and can choose the wrong order."], "values": {"has_imaginary_modes": false, "highest_frequency_cm-1": 237, "optical_frequencies_at_gamma_cm-1": [141, 141, 141, 194, 194, 194, 219, 219, 219], "frequencies_at_zone_boundary_cm-1": {"X": [68, 68, 137, 158, 158, 162, 162, 167, 171, 218, 237, 237], "L": [69, 69, 103, 103, 111, 149, 198, 205, 205, 209, 209, 209]}, "dispersion_cm-1": {"(ζ, 0, 0)": {"ζ = 0": [0, 0, 0, 141, 141, 141, 194, 194, 194, 219, 219, 219], "ζ = 1/4*": [44, 44, 56, 129, 129, 139, 187, 204, 204, 216, 216, 218], "ζ = 1/2": [76, 76, 105, 114, 114, 143, 170, 203, 203, 217, 222, 222], "ζ = 3/4*": [74, 74, 132, 132, 138, 158, 160, 185, 185, 218, 233, 233], "ζ = 1": [68, 68, 137, 158, 158, 162, 162, 167, 171, 218, 237, 237]}, "(ζ, ζ, 0)": {"ζ = 0": [0, 0, 0, 141, 141, 141, 194, 194, 194, 219, 219, 219], "ζ = 1/4*": [9, 60, 93, 123, 123, 137, 188, 201, 208, 211, 214, 219], "ζ = 1/2": [24, 89, 93, 130, 137, 158, 175, 188, 190, 212, 224, 228], "ζ = 3/4*": [54, 87, 117, 136, 152, 154, 162, 169, 196, 225, 228, 233], "ζ = 1": [68, 68, 137, 158, 158, 162, 162, 167, 171, 218, 237, 237]}, "(ζ, ζ, ζ)": {"ζ = 0": [0, 0, 0, 141, 141, 141, 194, 194, 194, 219, 219, 219], "ζ = 1/8*": [23, 23, 64, 130, 136, 136, 196, 196, 201, 215, 218, 218], "ζ = 1/4*": [44, 44, 102, 124, 124, 133, 195, 199, 199, 215, 216, 216], "ζ = 3/8*": [61, 61, 103, 111, 111, 164, 178, 202, 202, 212, 212, 216], "ζ = 1/2": [69, 69, 103, 103, 111, 149, 198, 205, 205, 209, 209, 209]}}, "density_of_states": {"bin_width_cm-1": 20, "percent_of_modes": [0, 1, 3, 9, 6, 7, 10, 12, 10, 11, 14, 15]}, "mean_frequency_cm-1": 156, "mean_frequency_by_element_cm-1": {"Ni": 147, "Mn": 186, "Sn": 144}, "debye_temperature_of_the_mean_frequency_K": 299, "widest_gap_cm-1": 0, "zero_point_energy_meV_per_atom": 29.0, "vibrational_free_energy_meV_per_atom": {"50 K": 28, "100 K": 24, "200 K": 4, "298 K": -27, "600 K": -165, "1000 K": -409}, "vibrational_entropy_J_per_K_mol_atoms": {"50 K": 3.7, "100 K": 12.0, "200 K": 25.7, "298 K": 34.9, "600 K": 51.9, "1000 K": 64.5}, "isochoric_heat_capacity_J_per_K_mol_atoms": {"50 K": 7.4, "100 K": 16.5, "200 K": 22.3, "298 K": 23.7, "600 K": 24.6, "1000 K": 24.8}, "isochoric_specific_heat_at_298_K_J_per_g_K": 0.325, "mean_on_site_force_constant_N_per_m": {"Ni": 84, "Mn": 118, "Sn": 173}, "rms_displacement_along_one_axis_at_298_K_Å": {"Ni": 0.112, "Mn": 0.089, "Sn": 0.093}, "rms_displacement_along_one_axis_at_0_K_Å": {"Ni": 0.049, "Mn": 0.043, "Sn": 0.037}}, "structure": {"cell": {"a": 6.019}, "sites": [["Ni", "8c", 0.25, 0.25, 0.25], ["Mn", "4a", 0, 0, 0], ["Sn", "4b", 0.5, 0.5, 0.5]], "relaxed_in": "r²SCAN", "starting_structure": "a measured one from the Crystallography Open Database"}, "ground_state": {"method": "r²SCAN", "program": "dft", "energy_above_hull_meV_per_atom": 11, "magnetic_order": "ferromagnetic"}, "notes_on_the_results": {"notes": ["The zone's boundary is listed only where a wave doubles the cell. The softest mode there has 54% of its kinetic energy on Ni and 43% on Sn, and moves the atoms mostly across the wavevector. Ni moves furthest.", "The spectrum has no gap wider than 6 cm⁻¹.", "The forces are those of its calculated ferromagnetic order at 0 K."]}, "run_times": {"this_property": ["r²SCAN single point (4 atoms, 3,456 k-points, spin-polarised): 14 s on 4 vCPUs (AMD EPYC).", "r²SCAN single point, 11 runs (spin-polarised): from 67 s (4 atoms, 3,456 k-points) to 4.6 min (16 atoms, 864 k-points) on 16 vCPUs (AMD EPYC), summing to 28 min.", "phonopy, phonon spectrum and thermal properties from given force constants (4 atoms): 1 s on 4 vCPUs (AMD EPYC).", "phonopy, phonon density of states from given force constants (4 atoms): 2 s on 4 vCPUs (AMD EPYC).", "phonopy, phonon dispersion from given force constants (4 atoms): 2 s on 4 vCPUs (AMD EPYC).", "Together these used 7.6 vCPU-hours."]}}